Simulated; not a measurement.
{"formula": "K2Ag2MgCl6", "space_group": "R-3m", "property": "relaxed structure and formation energy", "method": {"name": "r²SCAN+rVV10", "program": "dft"}, "notes": ["A learned potential took the relaxation's first steps, and DFT finished it. No distortion of lower symmetry was looked for, except any that an order of spins or orbitals brings, so the crystal may be unstable against one.", "The hull is built from a list of measured and predicted phases of these elements, in the same method. Most of those were relaxed by a learned potential and then loosely by DFT, which in a few left the potential's cell as it was.", "In our tests the cohesive energies of 22 transition metals missed by 0.4 eV per atom on average, and a compound carries its elements' errors in proportion.", "The formation energy is relative to bcc K, fcc Ag, hcp Mg and Cl₂ molecules.", "Our list of phases has no other structure of this formula, so none was compared.", "r²SCAN+rVV10 puts Cu's and Ag's filled d levels too high, so such a compound's gap is typically 1 to 2 eV too narrow, and can close."], "values": {"formation_energy_eV_per_atom": -1.58, "energy_above_hull_meV_per_atom": 125, "cohesive_energy_eV_per_atom": 3.2, "band_gap_eV": 3.19, "gap_is_direct": true, "least_direct_gap_eV": 3.19, "density_g_per_cm3": 2.91, "volume_Å3_per_atom": 27.51, "magnetic_order": "none", "dimensions_of_bonding": 3, "is_polar": false, "nearest_neighbours_Å": {"Ag–Cl": 2.45, "Mg–Cl": 2.48, "K–Cl": 3.17}, "neighbours": {"K": "9 Cl (3 at 3.17 and 6 at 3.84 Å) and 1 Ag at 3.57 Å [3 more Cl at 4.29 Å]", "Ag": "3 Cl at 2.45 Å and 1 Ag at 2.87 Å [AgCl₃ trigonal plane]", "Mg": "6 Cl at 2.48 Å [MgCl₆ octahedron, angles 85 to 95°]", "Cl": "1 Ag at 2.45 Å, 1 Mg at 2.48 Å and 3 K (1 at 3.17 and 2 at 3.84 Å)"}, "lowest_mixture_of_other_formulas": [{"formula": "AgCl", "space_group": "Fm-3m", "share_of_atoms": 0.364, "formation_energy_eV_per_atom": -0.673, "structure_is_from": "the Materials Project"}, {"formula": "K4MgCl6", "space_group": "R-3c", "share_of_atoms": 0.333, "formation_energy_eV_per_atom": -2.296, "structure_is_from": "Alexandria"}, {"formula": "KMgCl3", "space_group": "Pnma", "share_of_atoms": 0.303, "formation_energy_eV_per_atom": -2.292, "structure_is_from": "Alexandria"}], "energy_above_that_mixture_meV_per_atom": 125}, "structure": {"cell": {"a": 7.61, "c": 18.102}, "sites": [["K", "6c", 0, 0, 0.2238], ["Ag", "6c", 0, 0, 0.4208], ["Mg", "3a", 0, 0, 0], ["Cl", "18h", 0.1476, 0.8524, 0.0853]], "relaxed_in": "r²SCAN+rVV10", "before_relaxation": {"source": "a calculated one from the Alexandria database", "space_group": "R-3m", "cell": {"a": 7.725, "c": 19.043}, "sites": [["K", "6c", 0, 0, 0.2161], ["Ag", "6c", 0, 0, 0.4198], ["Mg", "3a", 0, 0, 0], ["Cl", "18h", 0.1475, 0.8525, 0.0829]]}}, "notes_on_the_results": {"notes": ["Through its 3 Cl, Ag shares corners with 3 Mg. Through its 6 Cl, Mg shares corners with 6 Ag. That count leaves out K.", "No moments survive from a start with parallel spins.", "The band gap is direct, at Γ."], "on_the_method": {"known_error": "On compounds with a large volume per atom in our tests, it missed measured formation enthalpies by 0.06 eV per atom and volumes by 1.7% on average. Its competing phases and elements may have used any of our builds. Put on one zero, their energies agreed within 0.13 meV per atom in nine of ten, but about one magnetic run in fifty ended in another state."}}, "run_times": {"relaxation_and_ground_state": ["The learned potential PET-MAD, first guess at the structure, which DFT may not use (11 atoms): 16 s on 4 vCPUs (AMD EPYC).", "r²SCAN+rVV10 single point, 2 runs (11 atoms): 10 s (3×3×3 k-mesh, spin-polarised) and 10 s (5×5×5 k-mesh) on 4 vCPUs (Intel Xeon).", "r²SCAN+rVV10 relaxation (11 atoms, 3×3×3 k-mesh, 6 steps): 11 s on 4 vCPUs (Intel Xeon).", "r²SCAN+rVV10 single point with band energies, 2 runs (11 atoms, 3×3×3 k-mesh): 6 s (bands at 3 k-points) and 13 s (bands at 32 k-points) on 4 vCPUs (Intel Xeon).", "Together these used 4.4 vCPU-minutes."]}}